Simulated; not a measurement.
{"molecule": "Ta(NMe2)4", "what": "How tetrakis(dimethylamido)tantalum ionises, takes up an electron and breaks into ions, in the gas", "formula": "C8H24N4Ta", "ligands": {"NMe2": "dimethylamido"}, "about": "Each species is calculated as one molecule in vacuum, in its lowest form found. Molecules are chosen to fill series, and some have never been made.", "series": ["The ions of M(NMe2)4, in the gas", "The ions of TaX4, in the gas", "The ions of TaCl₄₋ₙ(NMe2)ₙ, in the gas", "The ions of Ta(NMe2)ₙ, in the gas", "Ions by the loss of NMe2 from M(NMe2)4, in the gas", "Ions by the loss of X from TaX4, in the gas", "Ions by the loss of NMe2 from Ta(NMe2)ₙ, in the gas"], "method": {"program": "PySCF 2.15.1, with density fitting. Our own code converges most of its orbitals, by direct minimisation, moves the atoms, and does some of its sums in a faster order.", "structures": "Relaxed in ωB97X-D3(BJ) and def2-TZVP (def2-SVP on C and H past 12 atoms), with core potentials beyond Kr, and with diffuse s and p functions for an anion. Differences of its forces gave the harmonic vibrations. Hirshfeld's charges and spins rest on spherical, spin-restricted Hartree–Fock atoms in their ground configurations, with fractional fillings.", "search": "A neutral's shapes, conformers and spins were searched with the learned potential OrbMol-v2, and then with DFT. Each ion was relaxed in its likely spins, first in def2-SVP, from the neutral's structure, from forms that the potential proposed and, with up to 8 atoms, from stretched and bent ones. NMe2⁺ also started with a hydrogen moved on to the radical's N, O or S. An ion is given in the lowest form that any start reached, even if its bonds changed. Other isomers weren't searched for, and may lie lower.", "energies": "Differences of single points on those structures, with all electrons and scalar relativity (X2C), in x2c-TZVPPall with diffuse s, p and d functions (on H, x2c-TZVPall with a diffuse s). Each electronic state is the lowest found in ωB97X-D3(BJ), and the other methods start from it. Open shells are unrestricted, and so is a singlet where that was found to lower it. The main method is ωB97M-V, whose VV10 term is added after convergence, and B2GP-PLYP is a double hybrid. Each species has the spin that is lowest in ωB97M-V, unless all three other functionals put another lower. PBE0, and r²SCAN more so, tend to spread a hole or an extra electron too widely, which makes such ions too stable. An anion counts only if it holds its electron, in ωB97M-V and at its own structure, since the energy of one that doesn't depends on the basis.", "shared_terms": "Every method's value includes the same spin–orbit shift, from two-component X2C with Boettger's screening, in a split-valence basis, with 30% exact and 70% non-collinear Slater exchange, whose spin part is scaled where a transition metal's spin would otherwise change. In tests that scaling itself lowered a state by up to 0.14 eV (2% of an ionisation energy), and which states had it isn't recorded. The shift can also miss much of a degenerate level's lowering, which matters most in small radicals of heavy metals. Adiabatic values and thresholds are for 0 K, with the same unscaled zero-point energies. Vertical ones have none. An affinity is positive where the anion lies below the neutral.", "neutrals_whose_search_was_refined_in_PBE0-D3(BJ)_in_dft": ["Ta(NMe2)4", "Ta(NMe2)3", "NMe2"]}, "checks_against_measurements": ["On 24 measured vertical ionisation energies of transition metals' compounds (d⁰ and d¹⁰ halides and oxides, metallocenes and two carbonyls), ωB97M-V is off by a mean of 0.22 eV (2.3%), which passes the limit of 5% that was set beforehand, as do its trends. It had no case like this one, so this counts as unchecked.", "On 23 measured adiabatic ionisation energies of transition metals' compounds (small oxides, carbonyls, Cp compounds and three monofluorides), ωB97M-V is off by a mean of 0.22 eV (2.9%), which passes the limit of 5% that was set beforehand, as do its trends. It had no case like this one, so this counts as unchecked.", "On 36 measured adiabatic electron affinities of transition metals' compounds (mostly oxides and carbonyls, with only two halides), ωB97M-V is off by a mean of 0.20 eV (9.8%), which passes the limit of 12% that was set beforehand, as do its trends. It had no case like this one, so this counts as unchecked.", "On 14 measured vertical detachment energies (two thirds of them of metal halides' closed-shell anions), ωB97M-V is off by a mean of 0.13 eV (2.7%), but that is too few to judge. It gave no value for 1 more. Its mean signed error is -2.0%, and its largest is 0.22 eV. Its differences between related molecules are 17% off, and 5 of the 5 that are clearly not zero have the right sign. The other methods' mean errors are PBE0-D3(BJ) 11.1% on 14, r²SCAN-D4 15.0% on 14, B2GP-PLYP-D3(BJ) 5.4% on 14, CCSD(T) 1.2% on 14.", "On 16 measured thresholds of dissociative ionisation (of halomethanes, three hydrides and three carbonyls), ωB97M-V is off by a mean of 0.25 eV (2.1%), which passes the limit of 3% that was set beforehand, as do its trends. It had no case like this one, so this counts as unchecked.", "Vertical affinities and the other thresholds have no check of their own."], "check_of_the_search": "120 of these molecules, of up to 25 atoms, were drawn at random and calculated again from other starts, with twice the search. Of 63 main-group ones, 59 kept their ionisation energies and adiabatic affinity within 0.05 eV (about 0.5% of an ionisation energy), and in 1 a value changed by over 0.2 eV or only one search found the ion. Of 57 with a transition metal, 54 kept their ionisation energies and adiabatic affinity within 0.05 eV (about 0.5% of an ionisation energy), and in none a value changed by over 0.2 eV or only one search found the ion.", "check_in_a_second_code": "Psi4 1.11 repeated ωB97M-V's single points for 56 small molecules drawn at random, from its own first guess and with no search for the electronic state. Of 99 adiabatic ionisation energies and affinities, 88 agree within 0.02 eV (about 0.2% of an ionisation energy, or 1% of an affinity), and 9 differ by over 0.1 eV. In 8 of those Psi4's total energies are the higher, as they would be if it stopped in a higher state. The median difference is 0.3 meV. ", "doubts": ["Some of these results are doubtful; see the notes after them."], "ionisation": {"vertical_ionisation_energy": {"eV": {"ωB97M-V": 5.15, "PBE0-D3(BJ)": 5.04, "r²SCAN-D4": 4.93, "B2GP-PLYP-D3(BJ)": 4.86}, "agreement": "They agree on its sign, and span 0.29 eV (6% of ωB97M-V's).", "of_which_eV": {"spin–orbit": 0.01}}, "adiabatic_ionisation_energy": {"eV": {"ωB97M-V": 4.42, "PBE0-D3(BJ)": 4.3, "r²SCAN-D4": 4.18, "B2GP-PLYP-D3(BJ)": 4.14}, "agreement": "They agree on its sign, and span 0.28 eV (6% of ωB97M-V's).", "of_which_eV": {"zero-point": 0.08, "spin–orbit": -0.02}}, "the_ion's_relaxation_from_the_neutral's_structure_in_ωB97M-V_eV": -0.78, "the_orbital_that_is_emptied_in_ωB97M-V": {"percent_on": {"Ta 5d": 89, "C 2p": 6}, "rms_radius_Å": 1.5, "without_that_electron_it_is_a": "singlet"}}, "attachment": {"adiabatic_electron_affinity": {"eV": {"ωB97M-V": -0.28, "PBE0-D3(BJ)": -0.5, "r²SCAN-D4": -0.31, "B2GP-PLYP-D3(BJ)": -0.32}, "agreement": "They agree on its sign, and span 0.22 eV (79% of ωB97M-V's).", "of_which_eV": {"zero-point": 0.03, "spin–orbit": -0.03}}, "anion's_vertical_detachment_energy": {"eV": {"ωB97M-V": 0.94, "PBE0-D3(BJ)": 0.71, "r²SCAN-D4": 0.68, "B2GP-PLYP-D3(BJ)": 0.8}, "agreement": "They agree on its sign, and span 0.26 eV (28% of ωB97M-V's).", "of_which_eV": {"spin–orbit": 0.03}}, "the_extra_electron's_orbital_in_the_relaxed_anion_in_ωB97M-V": {"percent_on": {"Ta 5d": 68, "Ta 6s": 28}, "rms_radius_Å": 1.8, "without_that_electron_it_is_a": "doublet"}, "notes": ["At the neutral's structure, Ta(NMe2)4⁻ isn't bound in these calculations, so no vertical affinity is given.", "In ωB97M-V the anion lies above the neutral and a free electron, so it's at best metastable."]}, "breaking": {"a_threshold_is": "The least energy that an electron has to bring, for two parts at rest in their lowest forms. An ion can appear later than that, since no barrier or rate of breaking is calculated, and attachment happens only at the molecule's resonances, which aren't calculated either. A negative threshold means that the step gives out energy. To break a bond into neutrals or an ion pair, an electron usually has to excite the molecule first, which can take several eV more than the energy given. Only the breaks that are listed were calculated, and another, such as one within a ligand or the loss of H2 or HX, may need less.", "breaks": [{"parts": [{"species": "Ta(NMe2)3", "name": "tris(dimethylamido)tantalum", "spins": {"Ta(NMe2)3": "singlet", "Ta(NMe2)3⁺": "doublet", "Ta(NMe2)3⁻": "doublet"}, "in_ωB97M-V_eV": {"adiabatic ionisation energy": 4.99, "adiabatic electron affinity": -0.15}}, {"species": "NMe2", "name": "dimethylaminyl radical", "spins": {"NMe2": "doublet", "NMe2⁺": "singlet", "NMe2⁻": "singlet"}, "in_ωB97M-V_eV": {"adiabatic ionisation energy, to NMe2⁺ (rearranged)": 5.76, "adiabatic electron affinity": 0.47}, "notes": ["NMe2⁺ has 1 stretched or broken C–H bond (1.97 Å) and 1 new N–H contact at a bonding distance (1.02 Å).", "In the search's def2-SVP, the lowest form with the neutral's bonds is a triplet 3.2 eV higher, which may not be a minimum."]}], "thresholds": [{"bond dissociation energy at 0 K": "Ta(NMe2)4 → Ta(NMe2)3 + NMe2", "eV": {"ωB97M-V": 3.62, "PBE0-D3(BJ)": 3.6, "r²SCAN-D4": 3.45, "B2GP-PLYP-D3(BJ)": 3.62}, "agreement": "They agree on its sign, and span 0.17 eV (5% of ωB97M-V's).", "of_which_eV": {"zero-point": -0.09, "spin–orbit": 0.01}}, {"dissociative ionisation": "e⁻ + Ta(NMe2)4 → Ta(NMe2)3⁺ + NMe2 + 2 e⁻", "eV": {"ωB97M-V": 8.61, "PBE0-D3(BJ)": 8.41, "r²SCAN-D4": 8.2, "B2GP-PLYP-D3(BJ)": 8.5}, "agreement": "They agree on its sign, and span 0.41 eV (5% of ωB97M-V's).", "of_which_eV": {"zero-point": -0.03, "spin–orbit": 0.02}, "dissociation_energy_of_Ta(NMe2)4⁺_into_these_in_ωB97M-V_eV": 4.19}, {"dissociative ionisation": "e⁻ + Ta(NMe2)4 → Ta(NMe2)3 + NMe2⁺ (rearranged) + 2 e⁻", "eV": {"ωB97M-V": 9.38, "PBE0-D3(BJ)": 9.49, "r²SCAN-D4": 9.44, "B2GP-PLYP-D3(BJ)": 9.35}, "agreement": "They agree on its sign, and span 0.14 eV (1% of ωB97M-V's).", "of_which_eV": {"zero-point": 0.06, "spin–orbit": 0.01}, "dissociation_energy_of_Ta(NMe2)4⁺_into_these_in_ωB97M-V_eV": 4.96}, {"dissociative attachment": "e⁻ + Ta(NMe2)4 → Ta(NMe2)3⁻ + NMe2", "eV": {"ωB97M-V": 3.77, "PBE0-D3(BJ)": 3.65, "r²SCAN-D4": 3.48, "B2GP-PLYP-D3(BJ)": 4.05}, "agreement": "They agree on its sign, and span 0.57 eV (15% of ωB97M-V's).", "of_which_eV": {"zero-point": -0.21, "spin–orbit": 0.02}, "dissociation_energy_of_Ta(NMe2)4⁻_into_these_in_ωB97M-V_eV": 3.49}, {"dissociative attachment": "e⁻ + Ta(NMe2)4 → Ta(NMe2)3 + NMe2⁻", "eV": {"ωB97M-V": 3.16, "PBE0-D3(BJ)": 3.2, "r²SCAN-D4": 3.05, "B2GP-PLYP-D3(BJ)": 3.16}, "agreement": "They agree on its sign, and span 0.15 eV (5% of ωB97M-V's).", "of_which_eV": {"zero-point": -0.17, "spin–orbit": 0.01}, "dissociation_energy_of_Ta(NMe2)4⁻_into_these_in_ωB97M-V_eV": 2.88}, {"ion pair": "e⁻ + Ta(NMe2)4 → Ta(NMe2)3⁺ + NMe2⁻ + e⁻", "eV": {"ωB97M-V": 8.14, "PBE0-D3(BJ)": 8.01, "r²SCAN-D4": 7.8, "B2GP-PLYP-D3(BJ)": 8.04}, "agreement": "They agree on its sign, and span 0.34 eV (4% of ωB97M-V's).", "of_which_eV": {"zero-point": -0.11, "spin–orbit": 0.02}}]}], "notes": ["In ωB97M-V the lowest dissociative ionisation here is e⁻ + Ta(NMe2)4 → Ta(NMe2)3⁺ + NMe2 + 2 e⁻, at 8.61 eV. It's the lowest in the other methods too.", "In ωB97M-V the lowest dissociative attachment here is e⁻ + Ta(NMe2)4 → Ta(NMe2)3 + NMe2⁻, at 3.16 eV. It's the lowest in the other methods too."]}, "structures": [{"species": "Ta(NMe2)4", "spin": "doublet", "⟨S²⟩_in_ωB97M-V": 0.75, "in_ωB97X-D3(BJ)": {"parts": [{"part": "Ta", "count": 1, "Hirshfeld_charge_e": 0.62, "Hirshfeld_spin": 0.79}, {"part": "NMe2", "count": 4, "distances_Å": {"Ta–N": 2.0}, "Hirshfeld_charge_e": -0.15, "Hirshfeld_spin": 0.05}], "angles_degrees": {"N–Ta–N": [108, 109, 110]}, "zero_point_energy_eV": 8.92, "atoms_Å": "Ta 0.000 0.000 0.000; C 2.124 -0.840 -2.015; N 1.038 0.073 -1.708; C 0.620 0.842 -2.865; H 3.033 -0.297 -2.342; H 1.855 -1.549 -2.823; H 2.392 -1.430 -1.123; H 0.299 0.191 -3.703; H 1.438 1.487 -3.244; H -0.227 1.497 -2.605; C 2.621 -0.007 1.551; N 1.251 -0.483 1.483; C 0.819 -1.097 2.725; H 2.767 0.725 2.370; H 3.333 -0.839 1.722; H 2.903 0.484 0.605; H -0.234 -1.412 2.650; H 1.421 -1.995 2.967; H 0.904 -0.402 3.584; C -2.741 -1.106 -0.734; N -1.451 -1.371 -0.123; C -1.237 -2.785 0.124; H -2.854 -0.029 -0.938; H -2.866 -1.648 -1.692; H -3.575 -1.412 -0.072; H -1.311 -3.385 -0.806; H -0.236 -2.952 0.553; H -1.980 -3.191 0.838; C -2.003 1.957 1.197; N -0.839 1.782 0.348; C -0.201 3.043 0.018; H -2.789 2.553 0.692; H -2.441 0.979 1.454; H -1.753 2.477 2.143; H 0.697 2.869 -0.596; H 0.111 3.600 0.924; H -0.878 3.704 -0.558"}}, {"species": "Ta(NMe2)4⁺", "spin": "singlet", "spins_relaxed": ["singlet", "triplet"], "starts_relaxed": {"by the learned potential": 38, "by DFT": 3}, "in_ωB97X-D3(BJ)": {"parts": [{"part": "Ta", "count": 1, "Hirshfeld_charge_e": 0.78}, {"part": "NMe2", "count": 4, "distances_Å": {"Ta–N": 1.941}, "Hirshfeld_charge_e": 0.06}], "angles_degrees": {"N–Ta–N": [108, 109, 111]}, "zero_point_energy_eV": 9.0, "atoms_Å": "Ta 0.000 0.000 0.000; C 1.520 -2.320 -1.372; N 0.691 -1.123 -1.425; C 0.435 -0.636 -2.782; H 1.042 -3.146 -1.925; H 1.669 -2.638 -0.331; H 2.510 -2.132 -1.823; H 1.377 -0.390 -3.301; H -0.105 -1.394 -3.372; H -0.188 0.275 -2.759; C -2.849 -0.960 -0.780; N -1.923 -0.241 0.085; C -2.535 0.308 1.296; H -3.665 -0.295 -1.109; H -2.325 -1.337 -1.669; H -3.295 -1.818 -0.248; H -2.984 -0.489 1.913; H -1.781 0.830 1.913; H -3.318 1.041 1.040; C -0.486 3.043 -0.416; N 0.376 1.871 -0.349; C 1.768 2.126 -0.721; H -0.514 3.451 -1.441; H -0.118 3.834 0.259; H -1.511 2.781 -0.119; H 2.230 2.856 -0.035; H 2.364 1.197 -0.666; H 1.843 2.512 -1.752; C 0.364 -1.791 2.224; N 0.837 -0.520 1.674; C 1.777 0.186 2.534; H -0.354 -2.273 1.537; H -0.143 -1.642 3.193; H 1.204 -2.491 2.370; H 2.670 -0.432 2.722; H 2.097 1.126 2.063; H 1.313 0.427 3.507"}}, {"species": "Ta(NMe2)4⁻", "spin": "singlet", "spins_relaxed": ["singlet", "triplet"], "starts_relaxed": {"by the learned potential": 68, "by DFT": 6}, "in_ωB97X-D3(BJ)": {"parts": [{"part": "Ta", "count": 1, "Hirshfeld_charge_e": 0.34}, {"part": "NMe2", "count": 4, "distances_Å": {"Ta–N": 2.076}, "Hirshfeld_charge_e": -0.34}], "angles_degrees": {"N–Ta–N": [90, 180]}, "zero_point_energy_eV": 8.892, "atoms_Å": "Ta 0.000 0.000 0.000; C 2.404 -1.626 -1.173; N 1.186 -0.902 -1.445; C 0.904 -0.892 -2.860; H 3.280 -1.194 -1.710; H 2.331 -2.690 -1.491; H 2.624 -1.614 -0.095; H 0.812 -1.920 -3.279; H 1.710 -0.386 -3.437; H -0.035 -0.355 -3.059; C 1.868 0.645 2.427; N 1.703 0.648 0.994; C 2.885 1.163 0.346; H 2.714 -0.005 2.744; H 2.084 1.662 2.829; H 0.957 0.270 2.916; H 2.760 1.146 -0.747; H 3.094 2.215 0.645; H 3.796 0.574 0.601; C -2.902 0.130 -1.164; N -1.703 -0.654 -0.989; C -1.851 -1.955 -1.596; H -2.790 1.113 -0.684; H -3.127 0.303 -2.240; H -3.799 -0.368 -0.729; H -2.083 -1.889 -2.684; H -0.928 -2.541 -1.476; H -2.680 -2.535 -1.131; C -0.921 2.190 2.037; N -1.186 0.900 1.446; C -2.387 0.322 2.000; H -0.815 2.132 3.144; H 0.005 2.617 1.625; H -1.744 2.912 1.835; H -2.594 -0.652 1.532; H -3.277 0.976 1.849; H -2.297 0.158 3.097"}}], "notes_on_the_results": {"doubts": ["In the reference determinant of B2GP-PLYP-D3(BJ), Ta(NMe2)3⁻ is a mixture of spins (⟨S²⟩ is 1.46, against 0.75 for a pure doublet), which makes B2GP-PLYP-D3(BJ) less sure.", "In B2GP-PLYP-D3(BJ), Ta(NMe2)3⁻ slid away from the electronic state that it started in."]}, "run_times": ["ωB97X-D3(BJ) relaxations of a neutral species, with its vibrations, and its single points in four functionals and with spin–orbit coupling, and its ions at that structure, its Hartree–Fock orbitals and its dipole in small fields, in PySCF, 2 runs (28 to 37 atoms): 3,429 to 5,043 s each on 16 vCPUs (AMD EPYC).", "search over the ions' shapes, conformers and spins, with the learned potential OrbMol-v2, 3 runs (9 to 37 atoms): 78 to 593 s each on 4 vCPUs (AMD EPYC).", "ωB97X-D3(BJ) relaxations of a cation, with its vibrations, and its single points in four functionals and with spin–orbit coupling, in PySCF, 2 runs (28 to 37 atoms): 2,275 to 3,227 s each on 16 vCPUs (AMD EPYC, Intel Xeon).", "ωB97X-D3(BJ) relaxations of an anion, with its vibrations, and its single points in four functionals and with spin–orbit coupling, in PySCF, 2 runs (28 to 37 atoms): 5,453 to 6,706 s each on 16 vCPUs (AMD EPYC).", "ωB97X-D3(BJ) relaxations of a neutral species, with its vibrations, and its single points in four functionals and with spin–orbit coupling, and its ions at that structure, its Hartree–Fock orbitals and its dipole in small fields, in PySCF (9 atoms): 333 s on 4 vCPUs (AMD EPYC).", "ωB97X-D3(BJ) relaxations of a cation, with its vibrations, and its single points in four functionals and with spin–orbit coupling, in PySCF (9 atoms): 185 s on 4 vCPUs (Intel Xeon).", "ωB97X-D3(BJ) relaxations of an anion, with its vibrations, and its single points in four functionals and with spin–orbit coupling, in PySCF (9 atoms): 236 s on 4 vCPUs (AMD EPYC)."]}